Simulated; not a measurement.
{"formula": "Cr2N", "space_group": "P-31m", "property": "relaxed structure and ground state", "method": {"name": "r²SCAN", "program": "VASP 6.6.1", "in_general": "The crystal is relaxed with density functional theory in VASP, a plane-wave PAW code, using r²SCAN, a meta-GGA functional, with spin. DFT starts from a learned potential's guess (PET-MAD or PET-OMat) where that lies near the starting structure, and from the starting structure too where the guess goes far. A few collinear magnetic orders are tried wherever a moment survives, and the relaxation keeps the starting symmetry unless such an order lowers it. All this is at 0 K, for perfectly ordered crystals, without zero-point energy, spin–orbit coupling, a Hubbard U or long-range dispersion forces. VASP gives the energies, forces and stresses, and our own optimiser moves the atoms and the cell, with the stress corrected for the finite cutoff.", "caveats": ["In our tests r²SCAN made most magnetic metals' net moments too large, a few by over half. A weak moment can be several times too large, and even a large one may not be real."]}, "notes": ["In our tests r²SCAN made most magnetic metals' net moments too large, a few by over half. A weak moment can be several times too large, and even a large one may not be real."], "values": {"volume_Å3_per_atom": 10.29, "density_g_per_cm3": 6.35, "formation_energy_eV_per_atom": -0.443, "cohesive_energy_eV_per_atom": 4.35, "band_gap_eV": 0.0, "magnetic_order": "antiferromagnetic", "net_spin_moment_μB_per_formula_unit": 0.0, "largest_atomic_spin_moment_μB": 2.0}, "structure": {"cell": {"a": 4.857, "c": 4.535}, "sites": [["Cr", "6k", 0.3352, 0, 0.2456], ["N", "1a", 0, 0, 0], ["N", "2d", "1/3", "2/3", 0.5]], "relaxed_in": "r²SCAN", "starting_structure": "a measured one from the Crystallography Open Database", "before_relaxation": {"space_group": "P-31m", "cell": {"a": 4.811, "c": 4.477}, "sites": [["Cr", "6k", 0.333, 0, 0.2491], ["N", "1a", 0, 0, 0], ["N", "2d", "1/3", "2/3", 0.5]]}}, "measured": ["Measured at an unlisted temperature: a = 4.811 Å and c = 4.477 Å (Cabana et al., Inorganic Chemistry, 2004; COD 4311894). The relaxed volume is 3.2% larger. In the measured cell, the relaxed fractional coordinates put every atom within 0.02 Å of its measured place."], "notes_on_the_results": {"notes": ["Relaxed Cr₂N: space group P-31m, 9 atoms in the primitive cell, 10.29 Å³ per atom, 6.35 g/cm³", "Neighbours: Cr has 3 N (1 at 1.97 and 2 at 1.98 Å) and 12 Cr at 2.74 to 2.82 Å. N1 has 6 Cr at 1.97 Å [NCr₆ octahedron]. N2 has 6 Cr at 1.98 Å [NCr₆ octahedron].", "Formation energy: −0.443 eV per atom, from antiferromagnetic bcc Cr (space group Im-3m) and N₂ molecules.", "Cohesive energy: 4.35 eV per atom, from free atoms. The elements' own are Cr 3.47, N 4.78.", "Magnetism: antiferromagnetic, with no net moment. Spins are opposed in 2/3 of the Cr–Cr pairs at 2.74 Å and in 2/3 at 2.76 Å. The spins form alternating (100) layers, 1.4 Å apart. The pairs that N bridges at over 140° are Cr–N–Cr at 3.95 Å (180°) and 3.97 Å (180°), all parallel. The moments within atomic spheres, whose radii are about 0.4 of each atom's shortest bond and so grow with it, are Cr ±2.00 and ±1.71; N1 ±0.13; N2 ±0.09 μB.", "This is the lowest state found from 30 collinear starts. On one structure close to the final one, rougher runs with fewer k-points give the states these energies in meV per Cr, by the share of Cr–Cr pairs that are opposed: this order (2/3 at 2.74 Å, 2/3 at 2.76 Å, 2/3 at 2.81 Å, none at 3.95 Å and none at 3.97 Å), −255; all at 2.74 Å, 1/3 at 2.76 Å, 63% at 2.81 Å, all at 3.95 Å and 1/3 at 3.97 Å, −180; none at 2.74 Å, 2/3 at 2.76 Å, 59% at 2.81 Å, none at 3.95 Å and 2/3 at 3.97 Å, −149; none at 2.74 Å, none at 2.76 Å, 1/3 at 2.81 Å, none at 3.95 Å and all at 3.97 Å (1.3 μB on Cr), −48; parallel (1.2 μB on Cr), 0; all at 2.74 Å, all at 2.76 Å, 1/3 at 2.81 Å, all at 3.95 Å and all at 3.97 Å (1.4 μB on Cr), +61. With each relaxed and with the full k-points, this state lies 220 meV per Cr below parallel spins. The list leaves out further states, from −34 up.", "This order strains the crystal by up to 1.2% and shifts atoms by up to 0.08 Å, which is averaged out in the structure above. Before that averaging, 2/3 of Cr has 3 N (1 at 1.97, 1 at 1.99 and 1 at 2.00 Å) and 1/3 has 3 N at 1.97 Å.", "Band gap (r²SCAN): none, so it is a metal. The density of states at the Fermi level, averaged over about 0.1 eV, is 0.42 per eV per atom."]}, "run_times": {"this_calculation": ["VASP, r²SCAN single point, 17 runs (light settings): from 3.4 min (9 atoms, 7×7×7 k-mesh) to 31 min (9 atoms, 7×7×7 k-mesh, spin-polarised) on 4 vCPUs, summing to 2.2 h.", "VASP, r²SCAN single point, 24 runs (spin-polarised): from 3.0 min to 38 min (both of those: 9 atoms, 7×7×7 k-mesh, light settings) on 16 vCPUs, summing to 5.1 h.", "The learned potential PET-OMat, finite-difference Hessian to precondition DFT's relaxation, 8 runs: from 9 s (9 atoms) to 12 s (18 atoms) on 4 vCPUs, summing to 83 s.", "VASP, r²SCAN relaxation, 6 runs (spin-polarised): from 7.1 min (9 atoms, 7×7×7 k-mesh, 5 steps) to 64 min (18 atoms, 120 k-points, 7 steps) on 16 vCPUs, summing to 2.5 h.", "VASP, r²SCAN relaxation, 2 runs (18 atoms, spin-polarised): 24 min (240 k-points, 3 steps) and 49 min (150 k-points, 7 steps) on 32 vCPUs (AMD EPYC).", "VASP, r²SCAN single point with band energies (18 atoms, 240 k-points, bands at 205 k-points, spin-polarised): 42 min on 32 vCPUs (AMD EPYC).", "Together these used 192 vCPU-hours."]}}